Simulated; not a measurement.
{"formula": "Bi2ScS4Br", "space_group": "C2/m", "property": "electric field gradients and quadrupole couplings", "method": {"name": "r²SCAN+rVV10", "program": "dft", "known_error": "In our tests on 74 crystals, 83 quadrupole couplings of various elements lay typically 10% from the measured ones, and within 25% four times in five, though small ones can be far off."}, "notes": ["The gradients are for atoms at rest. Vzz is the tensor's principal value of largest size. A coupling is the size of eQVzz/h, for the isotope's tabulated quadrupole moment Q (Stone, IAEA, INDC(NDS)-0833, 2021, and for Bi arXiv:2503.19488). A site's number counts its element's sites in the structure's order. The gradients are calculated with harder PAW data than usual, which can change the gradients at elements other than Bi by about a tenth.", "Spin–orbit coupling is left out, which can move the gradients at and beside Bi. In our tests it moved some heavy elements' by next to nothing, and Bi's in Bi₂Se₃ by over half.", "The remaining notes are on the crystal's structure and ground state.", "Without spin–orbit coupling, the gap in r²SCAN+rVV10 of a compound of Pb, Bi or Po can be far wider than the real one, as it is in PbTe and Bi₂Te₃.", "With spin–orbit coupling a gap in r²SCAN+rVV10 is usually too narrow, so it needn't be nearer the real one than the gap without."], "caution": "Some of these results are doubtful; see the notes after them.", "values": {"sites": {"Bi": {"Vzz_1e21_V_per_m2": 17.7, "asymmetry": 0.75, "Vzz_axis": "at 71° to its shortest bond (to S)", "isotope": "209Bi", "quadrupole_coupling_size_MHz": 181, "highest_NQR_line_MHz": 28.7}, "Sc": {"Vzz_1e21_V_per_m2": -1.23, "asymmetry": 0.86, "isotope": "45Sc", "quadrupole_coupling_size_MHz": 6.53, "highest_NQR_line_MHz": 1.29}, "S1": {"Vzz_1e21_V_per_m2": -9.53, "asymmetry": 0.3, "isotope": "33S", "quadrupole_coupling_size_MHz": 16.0, "highest_NQR_line_MHz": 8.11}, "S2": {"Vzz_1e21_V_per_m2": 6.24, "asymmetry": 0.04, "isotope": "33S", "quadrupole_coupling_size_MHz": 10.5, "highest_NQR_line_MHz": 5.24}, "Br": {"Vzz_1e21_V_per_m2": -17.3, "asymmetry": 0.79, "isotope": "79Br", "quadrupole_coupling_size_MHz": 129, "highest_NQR_line_MHz": 70.9}}}, "structure": {"cell": {"a": 12.499, "b": 3.859, "c": 8.808, "beta": 115.72}, "sites": [["Bi", "4i", 0.2134, 0, 0.7383], ["Sc", "2a", 0, 0, 0], ["S", "4i", 0.1585, 0, 0.3097], ["S", "4i", 0.3819, 0, 0.0575], ["Br", "2d", 0, 0.5, 0.5]], "relaxed_in": "r²SCAN+rVV10", "starting_structure": "a calculated one, made by putting other elements into a structure from the Materials Project or the Crystallography Open Database and relaxing it with the learned potential PET-OMat"}, "ground_state": {"method": "r²SCAN+rVV10", "program": "dft", "energy_above_hull_meV_per_atom": 1, "magnetic_order": "none"}, "notes_on_the_results": {"notes": ["By Löwdin's projections, Bi's p orbital along the axis of Vzz holds 0.67 electrons, and the two across it 0.73 each on average. These counts move charge from anions to cations, so they compare only between sites with like neighbours, and to about 0.03 electron. In our tests an imbalance of under 0.2 electron followed the gradient poorly.", "Where the asymmetry is near 1, Vzz's sign and axis say little."]}, "run_times": {"this_property": ["r²SCAN+rVV10 single point with electric field gradients (8 atoms, 240 k-points, 800 eV cutoff): 34 s on 4 vCPUs (AMD EPYC).", "r²SCAN+rVV10 single point (8 atoms, 240 k-points): 16 s on 4 vCPUs (AMD EPYC).", "Together these used 3.3 vCPU-minutes."]}}